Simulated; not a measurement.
{"formula": "K2Ti6O13", "space_group": "C2/m", "property": "the band gap in LAK, TASK, mTASK or HLE17, semilocal stand-ins for a hybrid", "method": {"name": "a meta-GGA made for gaps, starting from the crystal as relaxed in r²SCAN", "program": "VASP 6.6.1", "settings": {"functional": "TASK"}, "run_in": "TASK", "in_general": "Each meta-GGA is self-consistent on the ground state's structure and magnetic order, without spin–orbit coupling. Against measured gaps, our mean signed errors for s–p semiconductors and for insulators over 4.5 eV were: TASK +0.1 and −0.5 eV, mTASK +0.4 and +0.5, LAK −0.2 and −2.4, HLE17 −0.3 and −1.7, and r²SCAN −0.6 and −2.5. All were low for oxides with empty d shells, and TASK averaged −0.7 in oxides and fluorides. VASP gives the levels, and our own scripts find the band edges. Any check in GPAW calls Libxc through a wrapper of our own for LAK and HLE17, and makes some of its PAW files afresh."}, "structure": {"cell": {"a": 15.625, "b": 3.787, "c": 9.138, "beta": 99.81}, "sites": [["K", "4i", 0.4545, 0, 0.2448], ["Ti", "4i", 0.1146, 0, 0.0965], ["Ti", "4i", 0.1709, 0, 0.4376], ["Ti", "4i", 0.2319, 0, 0.7761], ["O", "2a", 0, 0, 0], ["O", "4i", 0.0779, 0, 0.2908], ["O", "4i", 0.1346, 0, 0.6159], ["O", "4i", 0.1669, 0, 0.9157], ["O", "4i", 0.2392, 0, 0.2406], ["O", "4i", 0.2965, 0, 0.5716], ["O", "4i", 0.3581, 0, 0.887]], "relaxed_in": "r²SCAN", "starting_structure": "a measured one from the Crystallography Open Database"}, "values": {"band_gap_in_TASK_in_eV": 3.67, "excess_of_the_least_direct_gap_over_the_band_gap_in_TASK_in_eV": 0.07}, "notes_on_the_results": {"notes": ["Band gap in TASK, by VASP, on the structure that r²SCAN gave: 3.67 eV, indirect, from the zone-boundary point k = (0.5, 0.5, −0.5) to Γ. The least direct gap is 3.74 eV, at the zone-boundary point k = (0.5, 0.5, 0). Here k is in the reciprocal axes of the conventional cell.", "Band gap in r²SCAN itself, by our DFT code in the ground state: 3.29 eV, indirect, from the zone-boundary point k = (0.5, 0.5, −0.5) to Γ."]}, "run_times": {"this_calculation": ["VASP, TASK ground state and band-edge search (21 atoms, 36 k-points): 18 min on 16 vCPUs (AMD EPYC)."]}}